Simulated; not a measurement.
{"formula": "PtSO4", "space_group": "Cc", "property": "electric field gradients and quadrupole couplings", "method": {"name": "r²SCAN+rVV10", "program": "dft", "known_error": "In our tests on 74 crystals, 83 quadrupole couplings of various elements lay typically 10% from the measured ones, and within 25% four times in five, though small ones can be far off."}, "notes": ["The gradients are for atoms at rest. Vzz is the tensor's principal value of largest size. A coupling is the size of eQVzz/h, for the isotope's tabulated quadrupole moment Q (Stone, IAEA, INDC(NDS)-0833, 2021). A site's number counts its element's sites in the structure's order.", "Spin–orbit coupling is left out, which can move the gradients at and beside Pt. In our tests it moved some heavy elements' by next to nothing, and Bi's in Bi₂Se₃ by over half.", "The remaining notes are on the crystal's structure and ground state.", "In our tests on compounds of Rh, Ir, Pd, Pt or Au with oxygen or a halogen, the gap in r²SCAN+rVV10 was typically 30 to 50% narrower than HSE06's, which may itself be too wide.", "With spin–orbit coupling a gap in r²SCAN+rVV10 is usually too narrow, so it needn't be nearer the real one than the gap without."], "caution": "Some of these results are doubtful; see the notes after them.", "structure": {"cell": {"a": 8.634, "b": 8.635, "c": 9.067, "beta": 103.35}, "sites": [["Pt", "4a", 0, 0.0577, 0], ["Pt", "4a", 0.0404, 0.4396, 0.6744], ["S", "4a", 0.2702, 0.1902, 0.5872], ["S", "4a", 0.2702, 0.3099, 0.0872], ["O", "4a", 0.119, 0.2548, 0.9877], ["O", "4a", 0.1663, 0.2422, 0.6871], ["O", "4a", 0.1924, 0.0658, 0.4821], ["O", "4a", 0.2409, 0.4381, 0.1863], ["O", "4a", 0.3008, 0.3175, 0.4879], ["O", "4a", 0.3495, 0.1861, 0.1915], ["O", "4a", 0.3702, 0.362, 0.9834], ["O", "4a", 0.4191, 0.1351, 0.6914]], "relaxed_in": "r²SCAN+rVV10", "starting_structure": "a calculated one from the Open Quantum Materials Database"}, "values": {"sites": {"Pt1": {"Vzz_1e21_V_per_m2": null}, "Pt2": {"Vzz_1e21_V_per_m2": null}, "S1": {"Vzz_1e21_V_per_m2": 2.09, "asymmetry": 0.0, "isotope": "33S", "quadrupole_coupling_size_MHz": 3.51, "highest_NQR_line_MHz": 1.75}, "S2": {"Vzz_1e21_V_per_m2": 2.09, "asymmetry": 0.0, "isotope": "33S", "quadrupole_coupling_size_MHz": 3.5, "highest_NQR_line_MHz": 1.75}, "O1": {"Vzz_1e21_V_per_m2": 15.1, "asymmetry": 0.48, "Vzz_axis": "at 13° to its shortest bond (to S)", "isotope": "17O", "quadrupole_coupling_size_MHz": 9.36, "highest_NQR_line_MHz": 2.7}, "O2": {"Vzz_1e21_V_per_m2": 15.1, "asymmetry": 0.48, "Vzz_axis": "at 13° to its shortest bond (to S)", "isotope": "17O", "quadrupole_coupling_size_MHz": 9.32, "highest_NQR_line_MHz": 2.68}, "O3": {"Vzz_1e21_V_per_m2": 15.0, "asymmetry": 0.5, "Vzz_axis": "at 14° to its shortest bond (to S)", "isotope": "17O", "quadrupole_coupling_size_MHz": 9.28, "highest_NQR_line_MHz": 2.66}, "O4": {"Vzz_1e21_V_per_m2": 15.1, "asymmetry": 0.48, "Vzz_axis": "at 13° to its shortest bond (to S)", "isotope": "17O", "quadrupole_coupling_size_MHz": 9.37, "highest_NQR_line_MHz": 2.7}, "O5": {"Vzz_1e21_V_per_m2": 15.1, "asymmetry": 0.47, "Vzz_axis": "at 13° to its shortest bond (to S)", "isotope": "17O", "quadrupole_coupling_size_MHz": 9.36, "highest_NQR_line_MHz": 2.7}, "O6": {"Vzz_1e21_V_per_m2": 15.0, "asymmetry": 0.47, "Vzz_axis": "at 13° to its shortest bond (to S)", "isotope": "17O", "quadrupole_coupling_size_MHz": 9.29, "highest_NQR_line_MHz": 2.68}, "O7": {"Vzz_1e21_V_per_m2": 15.0, "asymmetry": 0.48, "Vzz_axis": "at 13° to its shortest bond (to S)", "isotope": "17O", "quadrupole_coupling_size_MHz": 9.3, "highest_NQR_line_MHz": 2.68}, "O8": {"Vzz_1e21_V_per_m2": 15.1, "asymmetry": 0.49, "Vzz_axis": "at 13° to its shortest bond (to S)", "isotope": "17O", "quadrupole_coupling_size_MHz": 9.32, "highest_NQR_line_MHz": 2.68}}}, "ground_state": {"method": "r²SCAN+rVV10", "program": "dft", "energy_above_hull_meV_per_atom": 45, "magnetic_order": "none"}, "notes_on_the_results": {"notes": ["In 10²¹ V/m², Vzz comes out as −29.2 (asymmetry 0.00) at Pt1 and −29.1 (asymmetry 0.00) at Pt2. That isn't given as a value, since it's what is left of large parts that cancel, on which our codes have disagreed.", "By Löwdin's projections, O1's p orbital along the axis of Vzz holds 1.42 electrons, and the two across it 1.77 each on average; O4's p orbital along the axis of Vzz holds 1.42 electrons, and the two across it 1.77 each on average; O5's p orbital along the axis of Vzz holds 1.42 electrons, and the two across it 1.77 each on average. These counts move charge from anions to cations, so they compare only between sites with like neighbours, and to about 0.03 electron. In our tests such counts followed large changes of a gradient, but not always those of about 10%.", "The remaining notes are on the crystal's structure and ground state.", "The crystal lies 45 meV per atom above another structure of this formula, one from OQMD in space group P4_2/m."]}, "run_times": {"this_property": ["r²SCAN+rVV10 single point with electric field gradients (24 atoms, 147 k-points): 20 s on 16 vCPUs (Intel Xeon).", "r²SCAN+rVV10 single point (24 atoms, 147 k-points): 33 s on 16 vCPUs (Intel Xeon).", "Together these used 14 vCPU-minutes."]}}